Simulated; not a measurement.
{"fragment": "MoBr4", "formula": "MoBr4", "covered_by": "I*, 7 in the cell, or 5.6 a nm²", "face": "tetragonal MoSi₂(112)", "about": "Part of a network of reactions for the thermal atomic layer deposition of MoSi2 on itself. The slab was cut from the crystal at rev-vdW-DF2's lattice (a = 3.215, c = 7.867 Å), and is 8.3 Å thick, with its lowest 57% of atoms held and Si outermost. In rev-vdW-DF2 it had the lowest surface energy of 19 endings of 9 low-index faces that aren't polar, each in its smallest cell, at chemical potentials midway between those of the film's equilibria with its two neighbouring solids. In rev-vdW-DF2's tests of this slab with Cl, CO and an adatom, a finer k-mesh than the energies' moved an energy of adsorption by up to 0.02 eV (1.8%), a wider cell (where the site was the same) by 0.03 eV (2.3%), and more held layers by 0.09 eV (7.4%), where the percentages are of those energies' mean size. Its outer atoms shift off their symmetric places, in patterns that lie within 0.02 eV a cell of one another. The film is taken to be this form of the crystal, though it may grow in another, or be amorphous.", "method": "Plane-wave PAW DFT in our DFT code. rev-vdW-DF2 made the structures and vibrations, from starts that learned potentials proposed, and r²SCAN+rVV10, optB88-vdW and RPBE are single points on those structures. optB88-vdW is close kin to rev-vdW-DF2, so their agreement shows little. RPBE has no dispersion, so it binds large fragments too weakly, to the slab and to each other. A star marks what is adsorbed. Energies are electronic, with no zero-point energy unless they say so. PET-MAD ran with D3 dispersion. The slab is Mo24Si60, with its lowest 48 atoms held, in a cell of 1.24 nm² by 27.5 Å, with a dipole correction. Its k-mesh is 2×2 shifted for structures and 3×3 for energies, which are extrapolated from a Gaussian smearing of 0.2 eV. Each energy had a search for lower electronic states. rev-vdW-DF2's also tested for a magnet, and the other methods have spin only where it found one. In a bond or a structure the slab's atoms are marked (s) and the layer's (l), and z is from the slab's highest atom under the layer alone. Atoms count as bonded within 1.22 times the sum of their covalent radii plus 0.1 Å, and hollows of different stacking aren't told apart. Wavenumbers are with the slab held still, so by the reduced mass the stretch of a bond to one of its atoms is too low, by up to about half where that atom is much the lighter. The layer is held still too, so the stretch of a heavy atom's bond to one of its light atoms can be several times too low. The layer's copies are spectators, and whatever the equation names is added to them. Every structure has that same count, which stay whole on the slab but are arranged anew, and its energy is taken against the layer alone, as its own search arranged it, which needn't be the lowest way. What is added can squeeze the spectators into the rest of a small cell, which can cost more than on a wide face at this coverage. Only a metal atom that is added, bare or in a complex, may bond to spectators, and not if one of its ligands is their like. Any other bond to one counts as another species, and so as another step. Whether such a layer would form, or last at a process's temperature, isn't tested here.", "the_layer_alone_in_rev-vdW-DF2": {"copies_by_their_bonds": {"I to 1 Si": 6, "I to 1 Mo and 2 Si": 1}, "it_rebuilds_the_face": "It moves atoms of the slab by up to about 1.0 Å."}, "known_errors": ["Against 9 binding energies of H, O and small molecules on Ru, Rh and Ir, derived from measurements, the mean absolute error was 0.33 eV (29% of the mean size) in rev-vdW-DF2, 0.49 (43%) in r²SCAN+rVV10, 0.33 (29%) in optB88-vdW and 0.29 (25%) in RPBE. In rev-vdW-DF2, all of them were too strong. RPBE's error is mostly that of NH₃ and two alkanes, which it binds too weakly or not at all. In rev-vdW-DF2, 7 differences between them of over 0.2 eV (0.61 on average) were 25% off, and 100% had the right sign. So rev-vdW-DF2 missed our pass mark (0.2 eV and 25%, with differences under 50% off and 85% right in sign). Trends between faces are barely tested. No measured case had a halogen, a precursor or a large ligand, or was on Mo or a compound.", "In all 26 whole reactions that were checked against tabulated enthalpies (of metal halides, carbonyls and RuO₄), all four methods put the way from the gaseous precursor to the film too far uphill, by a mean 1.6 to 1.9 eV a molecule (47% to 57% of the mean size). Their spread doesn't show this error, and how it's shared among the steps is unknown.", "That check is of clean faces. Among spectators only two values were checked, water's binding among O on Ru and CO's barrier to burning among O on Rh (with 0.44 of a layer, against the measured 0.5), and the mean absolute error was 0.18 eV (20% of the mean size) in rev-vdW-DF2, 0.33 (37%) in r²SCAN+rVV10, 0.18 (21%) in optB88-vdW and 0.27 (30%) in RPBE. These are too few for a pass.", "A lower arrangement may exist. A fragment that is no step's reactant has seldom had such a start.", "Of 161 random states and tops on covered faces, a search twice as long from another seed found one lower by over 0.1 eV for 29 (18%), by 1.12 eV at most, and only a higher one for 25. It found one for 1 of the 2 that had none.", "In 14 random cases with no spin in the narrower cells, VASP's r²SCAN+rVV10 gave the saddles' heights over their two ends within 0.008 eV of this program's on average (1.0% of their mean size), and 0.04 eV at worst."], "search": "The learned potential PET-MAD relaxed 112 starts, and then 64 changes to the lowest. The starts brought the free molecule down onto the layer or into a hole in it, or took its poses from the clean face, so a lower form may lie behind a barrier. Some were set aside, as one of the slab's atoms left its site (11 starts); two spectators came within bonding distance (7 starts); a spectator rose out of contact with the slab (2 starts); it broke up (2 starts). Another learned potential relaxed the lowest again. DFT relaxed 7 of the proposed structures.", "reaction": "MoBr4(g) → MoBr4*", "its_energy_eV": {"covered": {"rev-vdW-DF2": -0.41, "r²SCAN+rVV10": -0.22, "optB88-vdW": -0.15, "RPBE": 2.81, "range": "3.22 eV, 359% of their mean size (0.26 eV without RPBE)", "signs": "differ, but only by RPBE's"}, "clean": {"rev-vdW-DF2": -2.99, "r²SCAN+rVV10": -3.01, "optB88-vdW": -2.96, "RPBE": -1.37}}, "rise_from_the_clean_face_eV": {"rev-vdW-DF2": 2.58, "r²SCAN+rVV10": 2.79, "optB88-vdW": 2.82, "RPBE": 4.18, "range": "1.60 eV, 52% of their mean size (0.24 eV without RPBE)", "signs": "agree"}, "entrance": "PET-MAD pressed the molecule through the layer onto the slab and lifted it off in several ways, and DFT relaxed only the highest point of the lowest one or two, with the height of its centre held and springs that keep its bonds from stretching far, which can raise it. A point whose layer then moved by over 0.8 Å is passed over, so the easiest way in may be lower. It lay 6.4 Å from the slab, and at -0.22 eV against the free molecule in rev-vdW-DF2. So no clear barrier over the gas was seen, but the potential may hide one further in. The layer moved by up to 0.4 Å in that relaxation, so a point further in may lie higher.", "in_rev-vdW-DF2": {"bonded": "Mo to 1 Mo and 2 Si; Br to 1 Si (×3); Mo to a spectator's I", "bonded_on_the_clean_face": "Mo to 1 Mo and 2 Si; Br to 1 Si (×4)", "bonds_to_the_slab_Å": {"Mo1–Si(s)": [2.44, 2.52], "Mo1–Mo(s)": [3.31], "Br2–Si(s)": [2.49], "Br3–Si(s)": [2.67], "Br4–Si(s)": [2.46]}, "own_bonds_Å": {"Mo1–Br2": 2.61, "Mo1–Br3": 2.62, "Mo1–Br4": 2.65, "Mo1–Br5": 2.6}, "bader_charge_e": -0.93, "bader_charges_e": {"Mo1": 0.88, "Br2": -0.46, "Br3": -0.42, "Br4": -0.46, "Br5": -0.47}, "work_function_eV": {"the_layer_alone": 5.22, "with_it": 5.32}, "moment_of_the_cell_μB": 0.85, "to_the_nearest_spectators_Å": ["Mo1–I(l) 2.80", "Br2–I(l) 3.40", "Br3–I(l) 3.47"], "structure_Å": "Mo1 0.00 0.00 1.32; Br2 -1.96 -1.62 1.90; Br3 1.51 -2.08 1.85; Br4 -1.16 2.29 1.95; Br5 0.19 0.15 3.91; Mo(s) -0.31 -1.54 -1.60; Si(s) -1.14 0.77 -0.79; Si(s) 1.59 -0.25 -0.51; Si(s) -2.35 -2.53 -0.38; Si(s) 2.02 -2.56 -0.73; Si(s) -1.70 3.23 -0.26; I(l) 2.25 1.66 1.43; I(l) -5.01 -3.05 2.41; I(l) 4.29 -4.13 2.27"}, "doubts": ["Some of these results are doubtful; see the notes after them."], "notes_on_the_results": {"doubts": ["MoBr4*, with the layer, moves an atom of the slab by about 1.15 Å, so it doesn't simply lie on the face as that was cut.", "On PET-MAD 24 of 112 starts of MoBr4* on the clean face broke up, so it may split as it lands. Its state is only the lowest that stayed whole."]}, "run_times": ["a search for a fragment's layers with the learned potential PET-MAD (102 atoms): 2,400 s on 16 vCPUs (AMD EPYC).", "anneals by molecular dynamics, and relaxations with a learned potential, and not DFT (91 atoms): 99 s on one shared H100.", "relaxations with a learned potential, and not DFT, 2 runs (91 to 96 atoms): 2 s each on one shared H100.", "rev-vdW-DF2 relaxation of a slab in our DFT code, 12 runs (91 to 96 atoms): 82 to 762 s each on 16 vCPUs (AMD EPYC, Intel Xeon).", "rev-vdW-DF2 single point on a slab in our DFT code, with a search for lower electronic states, 8 runs (91 to 96 atoms): 32 to 595 s each on 16 vCPUs (AMD EPYC, Intel Xeon).", "a search for a fragment's poses with the learned potential PET-MAD (89 atoms): 1,270 s on 16 vCPUs (AMD EPYC).", "a search for a fragment's poses among spectators with the learned potential PET-MAD (96 atoms): 1,100 s on 16 vCPUs (AMD EPYC).", "r²SCAN+rVV10 single point on a slab in our DFT code, with a search for lower electronic states, 4 runs (91 to 96 atoms): 152 to 931 s each on 16 vCPUs (AMD EPYC, Intel Xeon).", "optB88-vdW single point on a slab in our DFT code, with a search for lower electronic states, 4 runs (91 to 96 atoms): 70 to 778 s each on 16 vCPUs (AMD EPYC, Intel Xeon).", "RPBE single point on a slab in our DFT code, with a search for lower electronic states, 4 runs (91 to 96 atoms): 124 to 275 s each on 16 vCPUs (AMD EPYC, Intel Xeon).", "rev-vdW-DF2 force constants of an adsorbate by finite differences in our DFT code (96 atoms): 545 s on 16 vCPUs (AMD EPYC).", "rev-vdW-DF2 relaxation with a molecule's height held in our DFT code, with the learned potential PET-MAD choosing the steps, 2 runs (96 atoms): 234 to 390 s each on 16 vCPUs (AMD EPYC, Intel Xeon)."]}